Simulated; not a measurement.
{"formula": "Y2Ti3O9", "space_group": "Pnma", "property": "refractive index and optical absorption", "method": {"name": "r²SCAN by independent particles, moved to HSE06's gap, without excitons, local fields, phonons or spin–orbit coupling", "program": "dft", "known_error": "In our tests on 54 crystals with direct gaps over 1.2 eV, it missed the refractive index measured below the gap by 3% on average, while Abbe numbers were about a quarter too high, and absorption near the edge was often only half the measured."}, "notes": ["The onsets share the error of HSE06's gap. In our tests on 25 oxides of early transition metals to which it gave 2 to 4 eV, HSE06 missed the measured gap, mostly an edge of absorption, by 0.4 eV on average, and was usually too wide.", "The remaining notes are on the crystal's structure and ground state.", "The gap in r²SCAN is typically 20 to 30% too narrow, by our tests."], "structure": {"cell": {"a": 16.378, "b": 7.613, "c": 5.265}, "sites": [["Y", "4c", 0.0167, 0.25, 0.4902], ["Y", "4c", 0.1864, 0.25, 0.0166], ["Ti", "4a", 0, 0, 0], ["Ti", "8d", 0.1662, 0.5074, 0.5046], ["O", "4c", 0.1546, 0.25, 0.6036], ["O", "4c", 0.33, 0.25, 0.9377], ["O", "4c", 0.492, 0.25, 0.587], ["O", "8d", 0.062, 0.5307, 0.6861], ["O", "8d", 0.0958, 0.0664, 0.2081], ["O", "8d", 0.242, 0.534, 0.7724]], "relaxed_in": "r²SCAN", "starting_structure": "a calculated one from the Materials Project"}, "values": {"refractive_index_at_long_wavelengths": 2.24, "electronic_permittivity": 5.03, "refractive_index_at_589_nm": 2.33, "refractive_index_at_589_nm_by_polarisation": {"along a": 2.33, "along b": 2.34, "along c": 2.32}, "birefringence_at_long_wavelengths": 0.017, "birefringence_at_589_nm": 0.02, "abbe_number": 20, "onset_of_direct_absorption_at_1_per_μm_eV": 4.08, "onset_above_band_gap_eV": 0.2, "onset_of_direct_absorption_at_10_per_μm_eV": 4.21, "direct_absorption_at_589_nm_per_μm": 0, "efficiency_of_an_ideal_solar_cell_0.5_μm_thick_by_direct_absorption_percent": 0.0}, "ground_state": {"method": "r²SCAN", "program": "dft", "energy_above_hull_meV_per_atom": 52, "magnetic_order": "none"}, "notes_on_the_results": {"notes": ["Every transition is moved up by 1.12 eV, which makes the least direct gap 3.91 eV, as in HSE06. The band gap in HSE06 is 3.88 eV, and without phonons nothing is absorbed between the two.", "The transition across r²SCAN's least direct gap, at Γ, is forbidden or nearly so: its Kane energy 2|p|²/m is under 0.01 eV. The first transition at that point whose mean Kane energy is 1 eV or more lies 0.27 eV higher.", "The polarisations' onsets lie close together: their spread, from where one reaches 1 per μm to where all do, is 0.06 eV.", "Up to 11 eV, the mean ε₂, smoothed by 0.1 eV, has peaks of 7.6 at 5.8 eV, 4.5 at 7.1 eV and 5.3 at 10.0 eV."]}, "run_times": {"this_property": ["HSE06 single point with band energies (56 atoms, 18 k-points, bands at 7 k-points): 52 s on 32 vCPUs (AMD EPYC).", "r²SCAN single point with independent-particle optics (56 atoms, 24 k-points, 473 bands, k·p interpolation between the k-points): 2.3 min on 16 vCPUs (AMD EPYC).", "r²SCAN single point with independent-particle optics (56 atoms, 24 k-points, 1 k-point for the optics, 182 empty bands): 40 s on 16 vCPUs (AMD EPYC).", "Together these used 75 vCPU-minutes."]}}